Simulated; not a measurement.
{"formula": "Ag2S", "space_group": "Cmcm", "property": "phonon spectrum", "method": {"name": "harmonic phonons by finite displacements in r²SCAN", "program": "The DFT code for the forces and phonopy 4.13 for the interpolation, with our own scripts for the force constants and sums", "known_error": "In our tests of r²SCAN on insulators without moments, the highest optical frequency at Γ, without any longitudinal shift, was typically 1.3% from the measured one (91 crystals) and the entropy at 298 K 1.2% (62), with nine in ten within about 6 and 4%, but one soft polar mode was 30% too low."}, "notes": ["The force constants are from frozen waves at 6 distinct wavevectors, on a superlattice that is at least 8 Å across.", "The LO–TO splitting is from Born charges and ε∞ found by perturbation theory with r²SCAN.", "The optical frequencies at Γ are without the shift of the longitudinal modes.", "The sums over the modes are given whether or not the crystal survives to each temperature, and leave out anharmonicity and thermal expansion.", "An instability between the calculated wavevectors could be missed, as could a weak one to a uniform strain.", "The Debye temperature is that of a Debye spectrum with the same mean frequency, and can lie far from the usual one, which rests on the sound waves.", "The dispersion's lines are in the reciprocal axes of the conventional cell, and run from Γ up to the wave that doubles the primitive cell. A point with * is interpolated, which is least sure for the lowest branches, and can make a real mode imaginary. At ζ = 0 the longitudinal modes have their shift for that direction. On a superlattice under 10 Å across, a low mode with * can be off by half or more, as one was in our test of HfVGe. Here the interpolation may well make the lowest modes too soft.", "Wavevectors q are in the reciprocal axes of the conventional cell. After ≡ comes the shortest equivalent one.", "The remaining notes are on the crystal's structure and ground state.", "r²SCAN puts Cu's and Ag's filled d levels too high, so such a compound's gap is typically 0.6 to 1.1 eV too narrow, and can close."], "caution": "Some of these results are doubtful; see the notes after them.", "structure": {"cell": {"a": 4.759, "b": 6.964, "c": 7.379}, "sites": [["Ag", "4a", 0, 0, 0], ["Ag", "4c", 0, 0.3872, 0.25], ["S", "4c", 0, 0.7751, 0.25]], "relaxed_in": "r²SCAN", "starting_structure": "a measured one from the Crystallography Open Database"}, "values": {"has_imaginary_modes": false, "highest_frequency_cm-1": 310, "optical_frequencies_at_gamma_cm-1": [33, 35, 41, 45, 49, 49, 49, 66, 105, 220, 250, 251, 260, 275, 287], "highest_longitudinal_frequency_at_gamma_cm-1": 302, "frequencies_at_zone_boundary_cm-1": {"q = (0, 0, 1/2)": [21, 21, 24, 24, 35, 35, 44, 44, 61, 61, 80, 80, 239, 239, 251, 251, 291, 291], "q = (1, 0, 0) ≡ (0, 1, 0)": [22, 27, 29, 33, 40, 42, 44, 55, 58, 67, 71, 113, 221, 265, 273, 280, 293, 310], "q = (1/2, 1/2, 0)": [24, 27, 32, 38, 39, 40, 46, 57, 60, 105, 124, 132, 230, 239, 241, 271, 288, 301], "q = (1, 0, 1/2) ≡ (0, 1, 1/2)": [25, 25, 31, 31, 42, 42, 57, 57, 57, 57, 83, 83, 259, 259, 269, 269, 300, 300], "q = (1/2, 1/2, 1/2)": [25, 25, 32, 32, 38, 38, 58, 58, 79, 79, 127, 127, 226, 226, 266, 266, 292, 292]}, "dispersion_cm-1": {"(ζ, 0, 0)": {"ζ = 0": [0, 0, 0, 33, 35, 41, 45, 49, 49, 49, 70, 105, 220, 251, 260, 272, 275, 287], "ζ = 1/4": [17, 18, 29, 34, 42, 44, 46, 52, 55, 92, 94, 110, 230, 243, 253, 270, 287, 287], "ζ = 1/2*": [17, 24, 35, 35, 42, 43, 51, 55, 58, 105, 124, 132, 237, 239, 250, 259, 289, 297], "ζ = 3/4*": [22, 32, 33, 39, 41, 51, 53, 57, 61, 91, 95, 114, 226, 255, 260, 277, 292, 308], "ζ = 1": [22, 27, 29, 33, 40, 42, 44, 55, 58, 67, 71, 113, 221, 265, 273, 280, 293, 310]}, "(0, ζ, 0)": {"ζ = 0": [0, 0, 0, 33, 35, 41, 45, 49, 49, 49, 66, 116, 220, 250, 251, 260, 287, 293], "ζ = 1/4*": [8, 10, 32, 33, 35, 40, 44, 47, 50, 57, 64, 112, 232, 252, 253, 255, 289, 294], "ζ = 1/2*": [16, 18, 32, 37, 38, 41, 45, 52, 55, 61, 69, 108, 240, 256, 257, 263, 291, 299], "ζ = 3/4*": [21, 25, 29, 35, 38, 41, 44, 54, 59, 63, 73, 111, 227, 262, 270, 274, 293, 306], "ζ = 1": [22, 27, 29, 33, 40, 42, 44, 55, 58, 67, 71, 113, 221, 265, 273, 280, 293, 310]}, "(0, 0, ζ)": {"ζ = 0": [0, 0, 0, 33, 35, 41, 49, 49, 49, 56, 66, 105, 220, 250, 251, 260, 275, 302], "ζ = 1/8*": [5, 6, 12, 33, 35, 38, 46, 49, 51, 59, 65, 103, 222, 250, 251, 257, 277, 301], "ζ = 1/4*": [11, 12, 20, 34, 34, 35, 41, 48, 54, 64, 65, 97, 226, 250, 251, 252, 282, 299], "ζ = 3/8*": [16, 18, 24, 29, 34, 37, 40, 47, 58, 63, 71, 89, 232, 246, 250, 251, 287, 296], "ζ = 1/2": [21, 21, 24, 24, 35, 35, 44, 44, 61, 61, 80, 80, 239, 239, 251, 251, 291, 291]}}, "density_of_states": {"bin_width_cm-1": 20, "percent_of_modes": [2, 24, 21, 7, 5, 5, 2, 0, 0, 0, 0, 6, 10, 7, 9, 2]}, "mean_frequency_cm-1": 124, "mean_frequency_by_element_cm-1": {"Ag": 71, "S": 231}, "debye_temperature_of_the_mean_frequency_K": 239, "widest_gap_cm-1": 88, "branch_groups": [{"branches": 12, "range_cm-1": [0, 132], "kinetic_energy_percent": {"Ag": 92}}, {"branches": 6, "range_cm-1": [220, 310], "kinetic_energy_percent": {"S": 84, "Ag": 16}}], "zero_point_energy_meV_per_atom": 23.2, "vibrational_free_energy_meV_per_atom": {"50 K": 20, "100 K": 10, "200 K": -23, "298 K": -68, "600 K": -247, "1000 K": -546}, "vibrational_entropy_J_per_K_mol_atoms": {"50 K": 13.4, "100 K": 24.4, "200 K": 38.8, "298 K": 48.1, "600 K": 65.1, "1000 K": 77.7}, "isochoric_heat_capacity_J_per_K_mol_atoms": {"50 K": 13.6, "100 K": 18.5, "200 K": 22.6, "298 K": 23.8, "600 K": 24.6, "1000 K": 24.8}, "isochoric_specific_heat_at_298_K_J_per_g_K": 0.288, "mean_on_site_force_constant_N_per_m": {"Ag": 60, "S": 112}, "rms_displacement_along_one_axis_at_298_K_Å": null, "rms_displacement_along_one_axis_at_0_K_Å": null, "rms_displacement_by_axis_at_298_K_Å": null}, "measured": ["Measured on Ag2S (α, monoclinic, P21/c): Debye temperature 70 K.", "Measured on Ag2S (α): heat capacity 18.8 cal/(mol K) (273 to 448 K).", "Measured on Ag2S (α, orthorhombic, P21/c): heat capacity 76.51 J/(mol K), or 25.5 J/(K·mol of atoms) (298 K).", "Measured on Ag2S (alpha, orthorhombic, P21/c): heat capacity 76.53 J/(mol K) (298 K).", "Measured on Ag2S (P21/c): standard entropy 144 J/(mol K) (low-temperature form, transition at 448 K).", "Measured on Ag2S (P21/c): standard entropy 48 J/(K·mol of atoms) (298.15 K)."], "ground_state": {"method": "r²SCAN", "program": "dft", "energy_above_hull_meV_per_atom": 0, "magnetic_order": "none"}, "notes_on_the_results": {"notes": ["No mode is imaginary at the wavevectors that were calculated. Between them the interpolation dips to 10i cm⁻¹ in a few modes, which is probably its own error. Calculated directly at q = (1/4, 0, 0), where it gave 7i, the lowest mode is 17 cm⁻¹.", "The zone's boundary is listed only where a wave doubles the cell. The softest mode there has 86% of its kinetic energy on Ag and 14% on S, and moves the atoms mostly along b.", "The displacements are unsettled and may be far off, and the sums at 50 to 200 K are less sure than the rest, since they rest on the longest waves, which the interpolation makes too soft.", "The remaining notes are on the crystal's structure and ground state.", "Its volume ends 8% larger than in the measured structure from which it began, which is beyond the usual error.", "The crystal's relaxation began in space group P2_1/c with 12 atoms in the primitive cell, and ended within 0.03 Å of the higher symmetry of space group Cmcm.", "Only estimates put some other structures of this formula higher, so one may still be lower. They rest partly on a stored DFT result in the DFT code's r²SCAN+rVV10, shifted by a fit to the scale of the DFT code's r²SCAN, and partly on a structure that a learned potential relaxed, and DFT didn't."]}, "run_times": {"this_property": ["r²SCAN single point, 10 runs (6 atoms): from 12 s to 24 s (both of those: 256 k-points) on 4 vCPUs (AMD EPYC), summing to 3.6 min.", "r²SCAN single point, 25 runs: from 10 s (12 atoms, 128 k-points) to 2.4 min (48 atoms, 36 k-points) on 16 vCPUs (AMD EPYC), summing to 12 min.", "r²SCAN DFPT permittivity and Born charges with their ground state (6 atoms, 144 k-points, 600-point k-mesh for the density and further k-points of its own for the field's response): 32 s on 16 vCPUs (AMD EPYC).", "phonopy, phonon spectrum and thermal properties from given force constants (6 atoms): 2 s on 4 vCPUs (AMD EPYC).", "phonopy, phonon density of states from given force constants (6 atoms): 3 s on 4 vCPUs (AMD EPYC).", "phonopy, phonon dispersion from given force constants (6 atoms): 3 s on 4 vCPUs (AMD EPYC).", "Together these used 3.5 vCPU-hours."]}}